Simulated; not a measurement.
{"formula": "C24H20Cd2Cl2N12O2", "space_group": "P-1", "property": "effective masses", "method": {"name": "r²SCAN+rVV10 without spin–orbit coupling or phonons, as the bare bands' conductivity masses, averaged over each edge's carriers at 300 K", "program": "The DFT code and BoltzTraP2 26.3.1"}, "notes": ["A carrier's mass is the harmonic mean over directions.", "The distance to the next band is the least at one k-point, among the states within 0.1 eV of the edge.", "Values are capped at 50 mₑ. A heavier mass is only rough, and the interpolation's noise can make it far too light.", "Coordinates of k are in the reciprocal axes of the conventional cell.", "The remaining notes are on the crystal's structure and ground state.", "r²SCAN makes azides too stable beside N₂. So an azide can seem stable though the real one would release energy by giving off N₂.", "The gap in r²SCAN+rVV10 is typically 20 to 30% too narrow, by our tests."], "caution": "Some of these results are doubtful; see the notes after them.", "values": {"electron_mass_mₑ": 3.8, "electron_masses_by_direction_mₑ": {"at 2° from a": 1.4, "at 10° from b": 16, "at 4° from the normal to the ab plane": "over 50"}, "electron_density_of_states_mass_mₑ": 4.9, "effective_density_of_conduction_states_at_300_K_per_cm3": 2.8e+20, "conduction_bottom_at": "zone-boundary point k = (0.5, 0, 0)", "distance_to_the_next_conduction_band_eV": 0.07, "hole_mass_mₑ": 6.5, "hole_masses_by_direction_mₑ": {"along b": 2.3, "at 2° from the normal to the bc plane": "over 50", "normal to the ab plane": "over 50"}, "hole_density_of_states_mass_mₑ": 7.7, "effective_density_of_valence_states_at_300_K_per_cm3": 5.3e+20, "valence_top_at": "zone-boundary point k = (0.5, 0, 0.5)", "distance_to_the_next_valence_band_eV": 0.09}, "structure": {"cell": {"a": 8.374, "b": 8.819, "c": 9.984, "alpha": 72.62, "beta": 87.12, "gamma": 82.94}, "sites": [["Cd", "2i", 0.1393, 0.3292, 0.0917], ["C", "2i", 0.0555, 0.9685, 0.8786], ["C", "2i", 0.1062, 0.731, 0.6359], ["C", "2i", 0.1021, 0.926, 0.7481], ["C", "2i", 0.1415, 0.0538, 0.9439], ["C", "2i", 0.1794, 0.0248, 0.6348], ["C", "2i", 0.1929, 0.8181, 0.5228], ["C", "2i", 0.2264, 0.9688, 0.521], ["C", "2i", 0.296, 0.1194, 0.8951], ["C", "2i", 0.4208, 0.0384, 0.8376], ["C", "2i", 0.4277, 0.7407, 0.1886], ["C", "2i", 0.4389, 0.8905, 0.2036], ["C", "2i", 0.4447, 0.3291, 0.8748], ["O", "2i", 0.3423, 0.4299, 0.5203], ["N", "2i", 0.0412, 0.6758, 0.2884], ["N", "2i", 0.0499, 0.6286, 0.1918], ["N", "2i", 0.0588, 0.5845, 0.0891], ["N", "2i", 0.061, 0.7839, 0.7455], ["N", "2i", 0.0817, 0.0824, 0.0614], ["N", "2i", 0.3109, 0.2597, 0.9177], ["H", "2i", 0.0725, 0.6155, 0.6378], ["H", "2i", 0.2008, 0.1436, 0.6342], ["H", "2i", 0.2273, 0.7669, 0.4384], ["H", "2i", 0.2877, 0.0451, 0.4328], ["H", "2i", 0.3337, 0.3954, 0.4374], ["H", "2i", 0.3225, 0.6788, 0.2238], ["H", "2i", 0.3391, 0.9539, 0.2453], ["H", "2i", 0.4117, 0.9211, 0.8272], ["H", "2i", 0.4533, 0.3967, 0.5466], ["H", "2i", 0.4504, 0.4442, 0.8919], ["Cl", "2i", 0.3752, 0.2988, 0.2481]], "relaxed_in": "r²SCAN+rVV10", "starting_structure": "a measured one from the Crystallography Open Database"}, "ground_state": {"method": "r²SCAN+rVV10", "program": "dft", "energy_above_hull_meV_per_atom": 258, "magnetic_order": "none"}, "notes_on_the_results": {"notes": ["Electrons, whose edge lies at the zone-boundary point k = (0.5, 0, 0): 1.41 mₑ at 2° from a, 16.4 at 10° from b and 94 at 4° from the normal to the ab plane, with a harmonic mean of 3.83. Their density-of-states mass, with all bands and valleys, is 4.95 mₑ. At the edge's own wavevector, the next band lies 0.16 eV higher. Among the states within 0.1 eV of the edge, that vertical distance falls to about 0.07 eV.", "The valence band comes within 0.02 eV of its top at the zone-boundary point k = (0.5, 0, 0) too.", "Holes, whose edge lies at the zone-boundary point k = (0.5, 0, 0.5): 2.27 mₑ along b, 62 at 2° from the normal to the bc plane and 130 normal to the ab plane, with a harmonic mean of 6.45. Their band comes within 0.02 eV of that edge at the zone-boundary point k = (0.5, 0, 0), where the gap counts as direct. Their density-of-states mass, with all bands and valleys, is 7.68 mₑ. At the edge's own wavevector, the next band lies 0.24 eV lower. Among the states within 0.1 eV of the edge, that vertical distance falls to about 0.09 eV.", "The remaining notes are on the crystal's structure and ground state.", "Its volume ends 7% smaller than in the measured structure from which it began. The calculation leaves out thermal and zero-point expansion."], "on_the_method": {"known_error": "We have no test on bands as narrow as its electrons' and holes', whose masses depend strongly on the functional, and whose real carriers often hop as small polarons."}}, "run_times": {"this_property": ["r²SCAN+rVV10 single point with band energies, 5 runs (62 atoms, 18 k-points): from 21 s (bands at 42 k-points) to 86 s (bands at 320 k-points) on 16 vCPUs, summing to 4.2 min.", "BoltzTraP2, band interpolation and Boltzmann transport (62 atoms, 6 bands, 365 irreducible k-points): 5 s on 4 vCPUs (AMD EPYC).", "Together these used 67 vCPU-minutes."]}}